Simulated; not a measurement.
{"formula": "ErAl3(BO3)4", "space_group": "R32", "property": "Seebeck coefficient against doping and temperature", "of": {"carriers": "electrons"}, "method": {"name": "Boltzmann equation at a constant relaxation time, on HSE06's bands without spin–orbit coupling, as our own script fitted them to its levels and r²SCAN's", "program": "Our DFT code and BoltzTraP2 26.3.1", "known_error": "In our only tests with gaps over 1 eV in r²SCAN, on three oxides and TiCoSb, whose gaps reach 2.2 eV, it fell short of all 14 measured coefficients, typically by a third. Those tests were with spin–orbit coupling."}, "notes": ["BoltzTraP2 interpolated the bands from 91 k-points that symmetry leaves distinct, and misses further points near the edges by about 1 meV.", "Each mass is that of one parabolic band with as many electrons and the same conductivity or Seebeck coefficient.", "The values without an axis are for grains of all orientations side by side.", "While one sign of carrier conducts, the coefficient depends on how the relaxation time changes with energy, and not on its length. The second set of values has scattering in proportion to the density of states, which in doped crystals missed measurements by more, nearly always falling short, and sometimes had the wrong sign.", "The highest power factor is sought among the dopings of 10¹⁷ to 10²¹ per cm³ that give the coefficient the carriers' own sign, and leave the Fermi level within 0.5 eV of the gap.", "Doping only moves the Fermi level in the static crystal's bands, which is crude at 10²¹ per cm³. Phonon drag and polarons are left out, and whether the crystal can be so doped or so heated isn't calculated.", "The remaining notes are on the crystal's structure and ground state.", "Er is calculated as trivalent, with its 4f electrons held in the core, so their moment and levels are left out. Its PAW file is pslibrary's, regenerated with an added f projector that was set by agreement with VASP.", "The gap in r²SCAN is usually too narrow, but the 4f levels that are left out, above all Pr's and Tb's, can really lie inside a wide gap, and make the real one narrower still."], "caution": "Some of these results are doubtful; see the notes after them.", "structure": {"cell": {"a": 9.269, "c": 7.2}, "sites": [["Er", "3a", 0, 0, 0], ["Al", "9d", 0.5556, 0, 0], ["B", "3b", 0, 0, 0.5], ["B", "9e", 0.4435, 0, 0.5], ["O", "9e", 0.5918, 0, 0.5], ["O", "9e", 0.8512, 0, 0.5], ["O", "18f", 0.0328, 0.2159, 0.1867]], "relaxed_in": "r²SCAN", "starting_structure": "a measured one from the Crystallography Open Database"}, "values": {"net_doping_per_cm3": [1e+18, 1e+19, 1e+20, 1e+21], "seebeck_coefficient_microvolt_per_K": {"300 K": [-667, -469, -275, -105], "600 K": [-742, -544, -346, -152], "900 K": [-770, -572, -373, -173]}, "seebeck_coefficient_with_scattering_by_density_of_states_microvolt_per_K": {"300 K": [-599, -402, -211, -70], "600 K": [-697, -498, -302, -121], "900 K": [-740, -542, -344, -150]}, "seebeck_coefficient_by_axis_microvolt_per_K": {"a": {"300 K": [-656, -458, -264, -95], "600 K": [-735, -536, -339, -148], "900 K": [-769, -570, -372, -175]}, "c": {"300 K": [-672, -474, -280, -109], "600 K": [-746, -547, -349, -154], "900 K": [-771, -572, -374, -173]}}, "conductivity_over_relaxation_time_1e18_per_ohm_m_s": {"300 K": [0.012, 0.12, 1.2, 10], "600 K": [0.0094, 0.094, 0.93, 8.2], "900 K": [0.0074, 0.074, 0.73, 6.6]}, "conductivity_over_relaxation_time_by_axis_1e18_per_ohm_m_s": {"a": {"300 K": [0.0062, 0.062, 0.6, 4.6], "600 K": [0.0044, 0.044, 0.43, 3.6], "900 K": [0.0033, 0.033, 0.33, 2.9]}, "c": {"300 K": [0.025, 0.25, 2.4, 21], "600 K": [0.02, 0.2, 1.9, 17], "900 K": [0.015, 0.15, 1.5, 14]}}, "fermi_level_above_the_conduction_band_bottom_eV": {"300 K": [-0.14, -0.08, -0.01, 0.08], "600 K": [-0.33, -0.21, -0.09, 0.05], "900 K": [-0.55, -0.37, -0.19, 0.0]}, "conductivity_mass_in_electron_masses": {"300 K": [2.3, 2.3, 2.3, 2.8], "600 K": [3.0, 3.0, 3.0, 3.4], "900 K": [3.8, 3.8, 3.9, 4.3]}, "seebeck_mass_in_electron_masses": {"300 K": [3.8, 3.8, 3.9, 3.8], "600 K": [3.4, 3.4, 3.4, 3.1], "900 K": [2.8, 2.8, 2.8, 2.5]}, "highest_power_factor_over_relaxation_time_1e10_W_per_m_K2_s": {"300 K": 13, "600 K": 20, "900 K": 20}, "doping_at_that_power_factor_per_cm3": {"300 K": 5e+20, "600 K": 7e+20, "900 K": 8e+20}, "seebeck_coefficient_at_that_power_factor_microvolt_per_K": {"300 K": -157, "600 K": -184, "900 K": -194}, "gap_of_these_bands_eV": 7.58}, "ground_state": {"method": "r²SCAN", "program": "our DFT code", "energy_above_hull_meV_per_atom": 0, "magnetic_order_without_4f_moments": "none"}, "notes_on_the_results": {"notes": ["The bands are r²SCAN's, corrected by a fit to HSE06's own levels at 56 k-points. Near the edges the fit misses a point that is left out of it by about 7 meV, on average.", "The bands have a gap of 7.58 eV, against a gap of 6.36 eV in r²SCAN. The 4f electrons of Er are held in the core. That leaves out their moments, which would scatter the carriers, and their levels, which may lie in the gap and trap them.", "Within 0.3 eV of their bottom, the conduction bands have minima at a point near k = (0, 0, 0.58) (2 valleys). Here k is in the reciprocal axes of the conventional cell. Valleys with a barrier of under 15 meV between them count as one.", "These bands leave out spin–orbit coupling, which our DFT code can't give with the PAW files that we made to hold 4f in the core. It would change the coefficient wherever it splits or moves a band's edge. In VASP's r²SCAN, the bands have a gap of 6.35 eV with it, and a gap of 6.37 eV without."]}, "run_times": {"this_property": ["Our DFT code, r²SCAN single point with band energies, 3 runs (20 atoms, 4×4×4 k-mesh): from 13 s (bands at 8 k-points) to 22 s (bands at 10 k-points) on 4 vCPUs (Intel Xeon), summing to 56 s.", "Our DFT code, r²SCAN single point with band energies (20 atoms, 4×4×4 k-mesh, bands at 91 k-points): 18 s on 16 vCPUs (Intel Xeon).", "Gaussian-process model of a hybrid's correction to the bands, 3 runs: 1 to 2 s each on 4 vCPUs (AMD EPYC), summing to 4 s.", "Our DFT code, HSE06 single point with band energies, 2 runs (20 atoms, 28 k-points, light settings): 86 s (bands at 20 k-points) and 99 s (bands at 28 k-points) on 16 vCPUs (AMD EPYC).", "BoltzTraP2, band interpolation and Boltzmann transport (20 atoms, 13 bands, 91 irreducible k-points): 5 s on 4 vCPUs (AMD EPYC).", "BoltzTraP2, band interpolation and search for valleys (20 atoms, 13 bands, 91 irreducible k-points): 2 s on 4 vCPUs (AMD EPYC).", "Together these used 59 vCPU-minutes."]}}